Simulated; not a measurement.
{"series": "Loss of X from Si(OMe)X3 as a radical, in the gas", "what_changes": "the ligand X", "about": "These values are gathered from the members' own records, and the series may have further members that aren't given here. A pair of members is compared in the methods that have both. The methods disagree on it if two put it in opposite orders, each by more than any stated margin, and it's otherwise too close to tell if one is within that margin. Signs are counted likewise. A percentage is null where the mean size is within the margin. Agreement between methods doesn't show that they're right.", "quantities": [{"quantity": "the reaction's enthalpy at 298 K, in kJ/mol", "methods_and_checks": ["Single points, in Gaussian bases, on PBE0-D3(BJ) structures, with shared vibrational and spin–orbit terms. CCSD(T) is in a triple-zeta basis, with MP2's correction to quadruple zeta. A member may never have been made. The check that follows covers only the members that are marked as within it. On 36 measured main-group bond enthalpies (nearly all to H, halogens or alkyls, and none of them to Ga or In), ωB97M-V is off by a mean of 10 kJ/mol (3.1%), and passes the marks that were set beforehand."], "members": [{"member": "SiH3(OMe) (X = H)", "note": "It's within the check.", "ωB97M-V": 388.9, "PBE0-D3(BJ)": 366.0, "r²SCAN-D4": 367.2, "ωB97M(2)": 388.5, "CCSD(T)": 387.9}, {"member": "SiMe3(OMe) (X = Me)", "note": "It's within the check.", "ωB97M-V": 399.0, "PBE0-D3(BJ)": 376.0, "r²SCAN-D4": 359.8, "ωB97M(2)": 396.2, "CCSD(T)": 388.4}, {"member": "SiF3(OMe) (X = F)", "note": "It's within the check.", "ωB97M-V": 683.9, "PBE0-D3(BJ)": 655.7, "r²SCAN-D4": 665.0, "ωB97M(2)": 678.2, "CCSD(T)": 688.0}, {"member": "SiCl3(OMe) (X = Cl)", "note": "It's within the check.", "ωB97M-V": 477.2, "PBE0-D3(BJ)": 457.9, "r²SCAN-D4": 456.3, "ωB97M(2)": 472.4, "CCSD(T)": 466.9}, {"member": "Si(NMe2)3(OMe) (X = NMe2, dimethylamido)", "ωB97M-V": 428.2, "PBE0-D3(BJ)": 396.4, "r²SCAN-D4": 379.7, "ωB97M(2)": 425.7, "CCSD(T)": 423.2}], "agreement": {"margin": 4.0, "all methods": {"on_each_member's_sign": {"agree": 5, "disagree": 0}, "on_each_pair's_order": {"agree": 9, "disagree": 1}}, "PBE0-D3(BJ) against ωB97M-V": {"on_each_member's_sign": {"agree": 5, "disagree": 0}, "on_each_pair's_order": {"agree": 10, "disagree": 0}, "mean_difference": -25.0, "mean_absolute_difference_as_percent_of_the_mean_size": 5.3, "mean_absolute_difference_in_changes_between_members_as_percent_of_their_mean_size": 4.5}, "r²SCAN-D4 against ωB97M-V": {"on_each_member's_sign": {"agree": 5, "disagree": 0}, "on_each_pair's_order": {"agree": 9, "disagree": 1}, "mean_difference": -29.8, "mean_absolute_difference_as_percent_of_the_mean_size": 6.3, "mean_absolute_difference_in_changes_between_members_as_percent_of_their_mean_size": 11.6}, "ωB97M(2) against ωB97M-V": {"on_each_member's_sign": {"agree": 5, "disagree": 0}, "on_each_pair's_order": {"agree": 10, "disagree": 0}, "mean_difference": -3.24, "mean_absolute_difference_as_percent_of_the_mean_size": 0.7, "mean_absolute_difference_in_changes_between_members_as_percent_of_their_mean_size": 1.9}, "CCSD(T) against ωB97M-V": {"on_each_member's_sign": {"agree": 5, "disagree": 0}, "on_each_pair's_order": {"agree": 9, "disagree": 0, "too_close_to_tell": 1}, "mean_difference": -4.56, "mean_absolute_difference_as_percent_of_the_mean_size": 1.3, "mean_absolute_difference_in_changes_between_members_as_percent_of_their_mean_size": 5.8}}}, {"quantity": "the length of the bond that breaks, in Å", "methods_and_checks": ["Relaxed in PBE0-D3(BJ), in the DFT code. On 33 measured gas-phase bond lengths, PBE0-D3(BJ) is off by a mean of 0.009 Å (0.5%), and passes the marks that were set beforehand."], "members": [{"member": "SiH3(OMe) (X = H)", "PBE0-D3(BJ)": 1.489}, {"member": "SiMe3(OMe) (X = Me)", "PBE0-D3(BJ)": 1.871}, {"member": "SiF3(OMe) (X = F)", "PBE0-D3(BJ)": 1.573}, {"member": "SiCl3(OMe) (X = Cl)", "PBE0-D3(BJ)": 2.033}, {"member": "Si(NMe2)3(OMe) (X = NMe2, dimethylamido)", "PBE0-D3(BJ)": 1.715}]}]}